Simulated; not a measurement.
{"formula": "CaYIrO6", "space_group": "P-31c", "property": "electric field gradients and quadrupole couplings", "method": {"name": "r²SCAN", "program": "dft", "known_error": "These runs use the DFT code's usual PAW data, as the ground state did."}, "notes": ["The gradients are for atoms at rest. Vzz is the tensor's principal value of largest size. A coupling is the size of eQVzz/h, for the isotope's tabulated quadrupole moment Q (Stone, IAEA, INDC(NDS)-0833, 2021).", "Spin–orbit coupling is left out, which can move the gradients at and beside Ir. In our tests it moved some heavy elements' by next to nothing, and Bi's in Bi₂Se₃ by over half.", "The gradients are those of the magnetic state, whose order, uneven filling of the orbitals or slight distortion can give a site a gradient or an asymmetry that the structure's symmetry forbids. Where it makes a site's atoms differ, the largest is given. An NQR line leaves out the hyperfine field of that order, which would split it.", "The gradient at Ir depends on how its open d shell is filled, which spin–orbit coupling, left out here, can change. In our tests on four salts of Fe with nearly degenerate d orbitals, the splittings were mostly 1.6 to 3 times too large.", "The remaining notes are on the crystal's structure and ground state.", "Without a U, r²SCAN can turn an insulating oxide or halide with moments into a metal.", "The magnetic orders were compared without spin–orbit coupling, which is strong on Ir, and can change which is lowest.", "r²SCAN can give a metal moments that are too large, or that the real one lacks, and can choose the wrong order."], "caution": "Some of these results are doubtful; see the notes after them.", "values": {"sites": {"Ca": {"Vzz_1e21_V_per_m2": 0.88, "asymmetry": 0.0, "isotope": "43Ca", "quadrupole_coupling_size_MHz": 0.87, "highest_NQR_line_MHz": 0.186}, "Y": {"Vzz_1e21_V_per_m2": 6.15, "asymmetry": 0.0}, "Ir": {"Vzz_1e21_V_per_m2": 12.2, "asymmetry": 0.0, "Vzz_axis": "along c", "isotope": "191Ir", "quadrupole_coupling_size_MHz": 241, "highest_NQR_line_MHz": 121}, "O": {"Vzz_1e21_V_per_m2": 6.1, "asymmetry": 0.43, "isotope": "17O", "quadrupole_coupling_size_MHz": 3.77, "highest_NQR_line_MHz": 1.1}}}, "structure": {"cell": {"a": 5.511, "c": 9.372}, "sites": [["Ca", "2b", 0, 0, 0], ["Y", "2c", "1/3", "2/3", 0.25], ["Ir", "2d", "2/3", "1/3", 0.25], ["O", "12i", 0.0471, 0.383, 0.636]], "relaxed_in": "r²SCAN", "starting_structure": "a calculated one from the Alexandria database"}, "ground_state": {"method": "r²SCAN", "program": "dft", "energy_above_hull_meV_per_atom": 119, "magnetic_order": "ferromagnetic"}, "notes_on_the_results": {"notes": ["By Löwdin's projections in the DFT code, Ir's d orbitals hold 6.44 electrons, and dxy + dx²−y² − (dxz + dyz)/2 − dz² is +0.07, with z along the axis of Vzz. These counts move charge from anions to cations, so they compare only between sites with like neighbours, and to about 0.03 electron. A positive imbalance makes Vzz more positive, but uneven p orbitals, which aren't counted, often outweigh it.", "The gradient at Ir is less sure than the known error says.", "At Ca, Y and O, a coarser mesh of k-points may change the gradient by up to a quarter, or by 0.04 × 10²¹ V/m² where it is small.", "The remaining notes are on the crystal's structure and ground state.", "The Ir ions lie on a symmetry axis and, by a rough count from the net moment, may have their d level partly filled. Uniform strains that split it led to no clearly lower state, but no run started from a Jahn–Teller distortion that alternates from ion to ion. So r²SCAN could have missed a gap that needs such a distortion, or an order of the orbitals or charges."]}, "run_times": {"this_property": ["r²SCAN single point with electric field gradients (18 atoms, 1,008 k-points, spin-polarised): 46 s on 16 vCPUs (Intel Xeon).", "r²SCAN single point with electric field gradients on a coarser k-mesh as a check (18 atoms, 486 k-points, spin-polarised): 88 s on 4 vCPUs (Intel Xeon).", "r²SCAN single point (18 atoms, 600 k-points, spin-polarised): 36 s on 16 vCPUs (AMD EPYC).", "Together these used 28 vCPU-minutes."]}}